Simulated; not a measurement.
{"formula": "Sc5Ni2Ir", "space_group": "I4/mcm", "property": "plasma frequency and Fermi velocity", "method": {"name": "r²SCAN", "program": "The DFT code and BoltzTraP2 26.3.1", "known_error": "In our tests on 28 metals, its plasma frequencies missed the measured ones by 13% in the median and were mostly too high, most of all in the magnets Fe and FeSn, at 1.7 and 2.6 times the measured."}, "notes": ["BoltzTraP2 interpolated the bands from 452 irreducible k-points. The sums over the Fermi surface are at 300 K, without spin–orbit coupling. The plasma frequency is Drude's, unscreened. All electrons are taken to have one mean free path λ, which isn't calculated. Correlations that make electrons heavier are left out."], "structure": {"cell": {"a": 6.526, "c": 13.901}, "sites": [["Sc", "4c", 0, 0, 0], ["Sc", "16l", 0.1773, 0.6773, 0.1472], ["Ni", "8h", 0.3777, 0.8777, 0], ["Ir", "4a", 0, 0, 0.25]], "relaxed_in": "r²SCAN", "starting_structure": "a calculated one from the Alexandria database"}, "values": {"plasma_frequency_eV": 2.11, "rms_fermi_velocity_1e5_m_per_s": 1.76, "resistivity_times_mean_free_path_1e-16_ohm_m2": 22.4, "lowest_plasma_frequency_eV": 1.76, "highest_plasma_frequency_eV": 2.27, "resistivity_times_mean_free_path_along_best_axis_1e-16_ohm_m2": 20.6, "resistivity_times_mean_free_path_along_worst_axis_1e-16_ohm_m2": 26.8}, "ground_state": {"method": "r²SCAN", "program": "dft", "energy_above_hull_meV_per_atom": 17, "magnetic_order": "none"}, "notes_on_the_results": {"notes": ["The plasma frequency is 2.27 eV in the ab plane and 1.76 along c, with a root mean square of 2.11. On their own k-mesh, these sums have 1.02 states per eV and atom at the Fermi level.", "The resistivity times λ is 20.6 × 10⁻¹⁶ Ω m² in the ab plane and 26.8 along c, with a harmonic mean of 22.4."]}, "run_times": {"this_property": ["r²SCAN single point with band energies, 7 runs (16 atoms, 147 k-points): from 11 s (bands at 30 k-points) to 74 s (bands at 320 k-points) on 16 vCPUs (Intel Xeon), summing to 5.6 min.", "BoltzTraP2, band interpolation and Boltzmann transport, 4 runs (16 atoms): from 3 s (9 bands, 30 irreducible k-points) to 4 s (10 bands, 452 irreducible k-points) on 4 vCPUs (Intel Xeon), summing to 13 s.", "Together these used 90 vCPU-minutes."]}}